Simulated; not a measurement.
{"formula": "MgCo5Ga4", "space_group": "P4/mmm", "property": "orbital make-up of the electronic states", "method": {"name": "r²SCAN, with Löwdin's projections of the states", "program": "our DFT code", "known_error": "In our tests on 61 crystals, our DFT code and VASP agreed within 0.05 eV on a centre and 1 point on a share nine times in ten, but another choice of orbitals often changes a share by 10 to 60% of itself, and typically moves a centre by 0.1 eV, or by 0.3 for an early metal's d and 0.7 for a metal's p."}, "notes": ["Our DFT code projects the states on free atoms' orbitals, made orthogonal by Löwdin's method, and our own script averages over energy, so counts and shares are approximate.", "A shell's centre is the mean energy of the middle 80% of its filled states, over all its element's atoms, and its marks are the means around their 10% and 90% points. Its count includes its share of the bonds, so a formally empty shell has one too.", "Energies are from the Fermi level, and states are counted down to −12 eV, or −17 for Ga 4s and Ga 4p. A shell may have gaps between its marks, so its centre is a mean and needn't be a level. Weight in a distant band can pull a mark far out, and the centre too.", "Densities of states are of both spins, and are converged to about 5%, except beside narrow peaks and in dips. Those at the Fermi level are averaged over about 0.1 eV, so beside a steep edge they take in its tail.", "The rest of the states lies in shells that aren't named, such as most elements' outer s, or in no orbital, as between the atoms. Most metals' empty p shells aren't projected on, so their neighbours' counts and shares take in part of that weight.", "The remaining notes are on the crystal's structure and ground state.", "r²SCAN puts the magnetic metals Cr, Fe and Co too low in energy beside many of their compounds, so one that has been made can seem unstable, most of all where that element is among its competing phases.", "r²SCAN can give a metal moments that are too large, or that the real one lacks, and can choose the wrong order."], "caution": "The crystal's structure or ground state is in some doubt; see the notes after the results.", "structure": {"cell": {"a": 2.91, "c": 14.324}, "sites": [["Mg", "1a", 0, 0, 0], ["Co", "1d", 0.5, 0.5, 0.5], ["Co", "2h", 0.5, 0.5, 0.1145], ["Co", "2h", 0.5, 0.5, 0.3058], ["Ga", "2g", 0, 0, 0.2043], ["Ga", "2g", 0, 0, 0.4018]], "relaxed_in": "r²SCAN", "starting_structure": "a calculated one from the Alexandria database"}, "values": {"filled_shells": {"Co 3d": {"electrons_per_atom": 8.0, "centre_eV": -1.78, "lower_mark_eV": -3.7, "upper_mark_eV": -0.7}, "Ga 4s": {"electrons_per_atom": 1.1, "centre_eV": -7.61, "lower_mark_eV": -10.6, "upper_mark_eV": -3.9}, "Ga 4p": {"electrons_per_atom": 2.4, "centre_eV": -4.42, "lower_mark_eV": -8.9, "upper_mark_eV": -1.4}}, "states_at_the_fermi_level_per_eV_per_atom": 0.28, "mean_states_per_eV_per_atom_in_ranges_from_the_fermi_level": {"−1.5 to 0 eV": 1.34, "−0.3 to 0 eV": 0.35, "0 to 0.3 eV": 0.23, "0 to 1.5 eV": 0.46}, "shares_at_the_fermi_level_percent": {"Co 3d": 75, "Ga 4p": 12, "Ga 4s": 1, "the rest": 12}, "states_at_the_fermi_level_per_eV_per_atom_of_its_element": {"Co 3d": 0.41, "Ga 4s": 0.007, "Ga 4p": 0.086}}, "ground_state": {"method": "r²SCAN", "program": "our DFT code", "energy_above_hull_meV_per_atom": 60, "magnetic_order": "antiferromagnetic"}, "notes_on_the_results": {"notes": ["Within 1.5 eV of the Fermi level the density of states, per eV and atom and averaged over about 0.1 eV, is highest (2.17) at −1.10 eV. It stays above half of that from −2.12 to −0.53 eV, which reaches beyond those 1.5 eV. Within 1.5 eV of the Fermi level it is lowest (0.23) at +0.20 eV.", "The remaining notes are on the crystal's structure and ground state.", "In its magnetic order, a distortion strains the crystal by up to 2.0%, which is averaged out in the structure that is given."]}, "run_times": {"this_property": ["Our DFT code, r²SCAN single point with density of states (20 atoms, 588 k-points, 3,168-point k-mesh for the density of states, spin-polarised): 5.9 min on 16 vCPUs (AMD EPYC)."]}}